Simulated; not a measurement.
{"formula": "TlScSe4", "space_group": "P4/nbm", "property": "spin–orbit splittings at the band edges", "method": {"name": "r²SCAN with spin–orbit coupling", "program": "dft", "known_error": "In our tests on 11 semiconductors with no atom heavier than tellurium, r²SCAN's split-off energies were typically 5% under the measured ones (in Carrier and Wei, arXiv:cond-mat/0403409), while its gaps are usually too narrow, and its spin splittings have had only one test against measurement (Sakano et al., arXiv:1205.3005)."}, "notes": ["The bands, and so the gap, were made self-consistent with spin–orbit coupling, with no atom moved.", "The crystal has an inversion, which with time reversal keeps every level twofold, so no band's spins are split.", "Coordinates of k are in the reciprocal axes of the conventional cell."], "caution": "The crystal's structure or ground state is in some doubt; see the notes after the results.", "structure": {"origin_choice": 2, "cell": {"a": 6.052, "c": 8.103}, "sites": [["Tl", "2a", 0.25, 0.25, 0], ["Sc", "2b", 0.25, 0.25, 0.5], ["Se", "8m", 0.11, 0.89, 0.3008]], "relaxed_in": "r²SCAN+rVV10", "starting_structure": "a calculated one, made by putting other elements into a structure from the Materials Project or the Crystallography Open Database and relaxing it with the learned potential PET-OMat"}, "values": {"r²SCAN_gap_without_the_coupling_eV": 0.37, "r²SCAN_gap_with_the_coupling_eV": 0.35, "valence_top_at": "Γ", "conduction_bottom_at": "near k = (0.27, 0.27, 0.5)", "valence_spin_splitting_meV": 0, "valence_spin_splitting_coefficient_α_eV_Å": 0, "conduction_spin_splitting_meV": 0, "conduction_spin_splitting_coefficient_α_eV_Å": 0}, "ground_state": {"method": "r²SCAN+rVV10", "program": "dft", "energy_above_hull_meV_per_atom": 38, "magnetic_order": "none"}, "notes_on_the_results": {"notes": ["Without the coupling, neither edge is a threefold level that lies clear of the other bands, so no split-off energy is given.", "The remaining notes are on the crystal's structure and ground state.", "In r²SCAN+rVV10, a gap as narrow as this crystal's is often half the real one, or less."]}, "run_times": {"this_property": ["r²SCAN single point, 2 runs (12 atoms): 7 s (36 k-points) and 17 s (150 k-points) on 4 vCPUs (Intel Xeon).", "r²SCAN single point with band energies (12 atoms, 72 k-points, bands at 68 k-points): 10 s on 16 vCPUs (Intel Xeon).", "r²SCAN single point with band energies (12 atoms, 72 k-points, bands at 20 k-points): 12 s on 4 vCPUs (Intel Xeon).", "r²SCAN+SOC single point with band energies (12 atoms, 64 k-points, with a search for the band edges over many further k-points): 17 s on 16 vCPUs (Intel Xeon).", "Together these used 9.6 vCPU-minutes."]}}